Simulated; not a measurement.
{"molecule": "Al(AsH3)", "what": "The cross section and rate for the ionisation of (arsine)aluminium by electrons, with its polarisability, in the gas", "formula": "H3AlAs", "ligands": {"AsH3": "arsine"}, "about": "Each species is calculated as one molecule in vacuum, in its lowest form found. Molecules are chosen to fill series, and some have never been made.", "series": ["The ions of M(AsH3), in the gas", "The ions of AlL (L neutral), in the gas", "The ions of AlHₙ(AsH3), in the gas", "The ions of AlMeₙ(AsH3), in the gas", "The ions of AlClₙ(AsH3), in the gas"], "method": {"structure": "The lowest form found of the neutral, a doublet, from starts that the learned potential OrbMol-v2 proposed. It was relaxed in ωB97X-D3(BJ), in PySCF.", "cross_section": "The binary-encounter-Bethe (BEB) model of Kim and Rudd (Phys. Rev. A 50, 3954), a formula with no fitted constant, on the binding and kinetic energies of Hartree–Fock orbitals from PySCF 2.15.1. Those are in def2-TZVP. The level with the largest share (97%) of the orbital that ωB97X-D3(BJ)'s ion lacks is moved to ωB97M-V's vertical ionisation energy, as is any that lies above that, and the others keep Hartree–Fock's energies, which are often too deep. The rates depend strongly on those levels, so they're rougher than the peak. It's the total over all the ions that a collision gives, but leaves out excitation followed by autoionisation. Orbitals of like energies are listed together. Atoms beyond Ne have that basis uncontracted, and SBKJC core potentials, after Huo and Kim (Chem. Phys. Lett. 319, 576). Ionisation from those cores is left out.", "on_G₀W₀'s_levels": "The same sum, on ωB97X-D3(BJ)'s orbitals in that basis, with their binding energies from PySCF's G₀W₀ (density-fitted, by analytic continuation), and with no level moved. Each estimates a band of the photoelectron spectrum, without spin–orbit coupling, though beyond about 20 eV a real band often breaks up into satellites. Levels that DFT puts deeper than 40 eV only keep DFT's energies, and are marked so. A level's make-up is Löwdin's, in the free atoms' orbitals. Each spin has levels of its own, which only roughly stand for the ion's multiplets.", "dipole_and_polarisability": "ωB97M-V without its VV10 term, in PySCF, with all electrons in x2c-TZVPPall and diffuse functions. The polarisability is the electronic part alone, from the dipole in small static fields."}, "checks_against_measurements": ["On 13 measured peak cross sections of main-group molecules (etchants, CO2 and halides of Si, Ga, Ge and Sn), BEB on Hartree–Fock's levels is off by a mean of 1.54 Å² (20.6%), and it misses the limits that were set beforehand (20% in values, 50% in their differences, and 85% of those with the right sign). Its mean signed error is -9.8%, and its largest is 3.71 Å². Its differences between related molecules are 38% off, and 10 of the 11 that are clearly not zero have the right sign. On those 13, BEB on G₀W₀'s levels is off by 22.7%, and misses the limits too. On 7 more (alcohols, oxides of nitrogen and C2H2), which are too few to judge, the two are off by 12.5% and 20.6%, or 16.1% and 19.5% with a rough value for SiMe4.", "The rates, and the cross sections away from the peak, aren't checked.", "On 240 measured photoelectron bands up to 20 eV, of 50 small closed-shell molecules with no metal (matched in order), G₀W₀ is off by a mean of 0.24 eV (1.6%) and at most 1.0 eV, which passes the limit of 3% that was set beforehand. On 58 measured first bands of closed shells, many with heavy atoms, G₀W₀ is off by a mean of 0.15 eV (1.3%) and at most 0.5 eV, which passes the limit of 3% that was set beforehand. Radicals' aren't checked.", "On 16 measured polarisabilities (of hydrides, halides, three metallocenes and OsO4), ωB97M-V is off by a mean of 0.31 Å³ (3.6%), which passes the limit of 6% that was set beforehand, as do its trends. It had no case like this one, so this counts as unchecked."], "vertical_ionisation_energy_eV": {"ωB97M-V": 5.3, "PBE0-D3(BJ)": 5.65, "r²SCAN-D4": 5.75, "B2GP-PLYP-D3(BJ)": 5.45, "CCSD(T)": 5.54}, "Hartree–Fock_orbitals_[binding_eV,kinetic_eV,electrons]": [[5.7, 7.5, 1, "moved to the ionisation energy"], [8.1, 8.2, 1], [8.9, 9.8, 1], [12.6, 10.9, 1], [13.4, 10.3, 1], [14.3, 14.8, 2], [14.6, 14.1, 2], [23.9, 9.6, 2]], "BEB_cross_section_Å²": {"8 eV": 1.71, "10 eV": 3.14, "12 eV": 4.39, "15 eV": 5.97, "20 eV": 8.28, "30 eV": 10.4, "50 eV": 10.9, "70 eV": 10.2, "100 eV": 8.99, "200 eV": 6.22, "500 eV": 3.3, "1000 eV": 1.92}, "its_peak": {"eV": 44, "Å²": 11.0}, "BEB_rate_coefficient_for_Maxwellian_electrons_m³_per_s": {"kT = 2 eV": {"value": 4e-15, "with_the_methods'_highest_and_lowest_ionisation_energies": [3e-15, 4e-15]}, "kT = 3 eV": {"value": 1.4e-14, "with_the_methods'_highest_and_lowest_ionisation_energies": [1.1e-14, 1.4e-14]}, "kT = 5 eV": {"value": 4.5e-14, "with_the_methods'_highest_and_lowest_ionisation_energies": [3.9e-14, 4.5e-14]}, "kT = 10 eV": {"value": 1.3e-13, "with_the_methods'_highest_and_lowest_ionisation_energies": [1.2e-13, 1.3e-13]}}, "on_G₀W₀'s_levels": {"G₀W₀_levels_[binding_eV,kinetic_eV,electrons,make-up]": [[5.6, 7.9, 1, "86% Al 3p"], [8.5, 9.1, 1, "65% Al 3s"], [9.0, 10.1, 1, "58% Al 3s"], [12.1, 10.6, 1, "53% As 4p, 26% Al 3s"], [12.5, 10.5, 1, "47% As 4p, 30% Al 3s"], [13.5, 14.8, 2, "51% H 1s, 46% As 4p"], [13.8, 14.3, 1, "48% H 1s, 47% As 4p"], [13.9, 13.5, 1, "47% As 4p, 43% H 1s"], [21.2, 9.7, 2, "61% As 4s, 33% H 1s"]], "BEB_cross_section_Å²": {"8 eV": 1.29, "10 eV": 2.52, "12 eV": 3.7, "15 eV": 5.51, "20 eV": 7.96, "30 eV": 10.3, "50 eV": 11.0, "70 eV": 10.3, "100 eV": 9.11, "200 eV": 6.32, "500 eV": 3.36, "1000 eV": 1.95}, "its_peak": {"eV": 44, "Å²": 11.0}, "BEB_rate_coefficient_for_Maxwellian_electrons_m³_per_s": {"kT = 2 eV": 3.1e-15, "kT = 3 eV": 1.2e-14, "kT = 5 eV": 4e-14, "kT = 10 eV": 1.3e-13}, "agreement": "Its first level, at 5.63 eV, is 6% above ωB97M-V's vertical ionisation energy. Its peak is within 1% of that on Hartree–Fock's levels, and its rate at kT = 3 eV is 17% below theirs."}, "in_ωB97M-V": {"dipole_moment_D": 1.76, "mean_polarisability_Å³": 16.5}, "atoms_in_ωB97X-D3(BJ)_Å": "Al 0.000 0.000 0.000; As 0.727 0.617 2.522; H 2.004 1.247 3.043; H 0.349 -0.037 3.837; H -0.141 1.840 2.691", "run_times": ["ωB97X-D3(BJ) relaxations of a neutral species, with its vibrations, and its single points in four functionals and with spin–orbit coupling, and its ions at that structure, its Hartree–Fock orbitals and its dipole in small fields, in PySCF (5 atoms): 265 s on 4 vCPUs (Intel Xeon).", "ωB97X-D3(BJ) single points of a neutral and its cation, with the neutral's Hartree–Fock orbitals and G0W0 levels, in PySCF (5 atoms): 36 s on 4 vCPUs (Intel Xeon)."]}